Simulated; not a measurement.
{"formula": "ZnS", "space_group": "P3m1", "property": "Pockels effect", "method": {"name": "r²SCAN perturbation theory for χ⁽²⁾, the Raman tensors, the Born charges and the vibrations at Γ, in a clamped cell at 0 K and at low optical frequency", "program": "The DFT code, with our own scripts for combining those by Veithen, Gonze and Ghosez's formula", "known_error": "In our tests on ten bulk crystals with gaps over 1.5 eV in r²SCAN, a main entry was typically 16% from the measured one and 0.6 to 1.3 times it, but three or four times off against films of AlN and GaN, and other entries were rougher."}, "notes": ["r is in Voigt's notation, with x along a and z along c. Symmetry gives the entries that aren't listed, and all change sign in the inverted crystal.", "Each largest value is over all polarisations of the light and directions of the field. The field's sense, which isn't given, is the one that makes r positive, and its parts' signs follow that.", "A field E changes the refractive index n by −n³rE/2.", "The remaining notes are on the crystal's structure and ground state.", "The gap in r²SCAN is typically 20 to 30% too narrow, by our tests."], "values": {"largest_r_pm_per_V": 2.06, "largest_n3r_pm_per_V": 26.2, "largest_n3r_over_the_permittivity_along_the_field_pm_per_V": 3.05, "of_the_largest_r": {"light_polarised": "along c", "field": "along c", "electrons_part_pm_per_V": 1.55, "ions_part_pm_per_V": 0.51, "clamped_permittivity_along_the_field": 8.58, "vibrations_that_give_most": [{"frequency_cm-1": 273, "part_pm_per_V": 0.51, "kinetic_energy": "67% on S and 33% on Zn"}]}, "r_pm_per_V": {"r33": 2.06, "r13": -1.0, "r51": -1.0, "r22": 0.0}, "electrons_parts_pm_per_V": {"r33": 1.55, "r13": -0.72, "r51": -0.72, "r22": 0.0}, "ions_parts_pm_per_V": {"r33": 0.51, "r13": -0.27, "r51": -0.27, "r22": 0.0}, "refractive_indices_for_light_polarised": {"across c": 2.326, "along c": 2.332}}, "measured": ["Measured on ZnS (hexagonal, P63mc): refractive index 2.35 (at 633 nm, in the basal plane).", "Measured on ZnS (P63mc): refractive index 2.356 (single crystal, at 633 nm, along c, uniaxial crystal).", "Measured on ZnS (wurtzite, P63mc): refractive index 2.36 (at 589 nm, in the basal plane).", "Measured on ZnS (wurtzite, P63mc): refractive index 2.378 (at 589.3 nm, along c, 293 K).", "Measured on ZnS (α, P63mc): refractive index 2.354 (at 625 nm, in the basal plane, 298 K).", "Measured on ZnS (α): refractive index 2.275 (along c, n_infinity, electronic long-wavelength limit)."], "structure": {"cell": {"a": 3.81, "c": 43.599}, "sites": [["Zn", "1a", 0, 0, 0], ["Zn", "1a", 0, 0, 0.1429], ["Zn", "1a", 0, 0, 0.2859], ["Zn", "1a", 0, 0, 0.5001], ["Zn", "1a", 0, 0, 0.7143], ["Zn", "1b", "1/3", "2/3", 0.2144], ["Zn", "1b", "1/3", "2/3", 0.4286], ["Zn", "1b", "1/3", "2/3", 0.5716], ["Zn", "1b", "1/3", "2/3", 0.7857], ["Zn", "1b", "1/3", "2/3", 0.9287], ["Zn", "1c", "2/3", "1/3", 0.0715], ["Zn", "1c", "2/3", "1/3", 0.3573], ["Zn", "1c", "2/3", "1/3", 0.643], ["Zn", "1c", "2/3", "1/3", 0.8572], ["S", "1a", 0, 0, 0.0894], ["S", "1a", 0, 0, 0.2324], ["S", "1a", 0, 0, 0.4465], ["S", "1a", 0, 0, 0.6608], ["S", "1a", 0, 0, 0.9465], ["S", "1b", "1/3", "2/3", 0.1608], ["S", "1b", "1/3", "2/3", 0.3751], ["S", "1b", "1/3", "2/3", 0.5181], ["S", "1b", "1/3", "2/3", 0.7322], ["S", "1b", "1/3", "2/3", 0.8751], ["S", "1c", "2/3", "1/3", 0.0179], ["S", "1c", "2/3", "1/3", 0.3037], ["S", "1c", "2/3", "1/3", 0.5894], ["S", "1c", "2/3", "1/3", 0.8036]], "relaxed_in": "r²SCAN", "starting_structure": "a calculated one from the Materials Project"}, "ground_state": {"method": "r²SCAN", "program": "dft", "energy_above_hull_meV_per_atom": 0, "magnetic_order": "none"}, "notes_on_the_results": {"notes": ["The electrons' response keeps r²SCAN's own gap, which is about 2.7 eV on its k-mesh, though a mesh can miss the band edges. The cell is clamped, as above its acoustic resonances, so the part that a piezoelectric strain adds is left out.", "The product n³r is largest for about the same light and field as r.", "The ratio of n³r to the clamped permittivity along the field is largest for about the same light and field as r."]}, "run_times": {"this_property": ["r²SCAN DFPT Raman tensors and χ⁽²⁾ with their ground state (28 atoms, 36 k-points, 121-point k-mesh for the density and further k-points of its own for the field's response): 13 min on 16 vCPUs (AMD EPYC).", "r²SCAN DFPT Γ-point phonons, permittivity and Born charges with their ground state (28 atoms, 49 k-points, further k-points of its own for the field's response): 4.5 min on 16 vCPUs (Intel Xeon).", "Together these used 4.7 vCPU-hours."]}}